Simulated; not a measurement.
{"formula": "Co2Si3", "space_group": "P-3m1", "property": "electric field gradients and quadrupole couplings", "method": {"name": "r²SCAN", "program": "dft", "known_error": "In our tests on 74 crystals, 83 quadrupole couplings of various elements lay typically 10% from the measured ones, and within 25% four times in five, though small ones can be far off."}, "notes": ["The gradients are for atoms at rest. Vzz is the tensor's principal value of largest size. A coupling is the size of eQVzz/h, for the isotope's tabulated quadrupole moment Q (Stone, IAEA, INDC(NDS)-0833, 2021). A site's number counts its element's sites in the structure's order.", "The remaining notes are on the crystal's structure and ground state.", "r²SCAN puts the magnetic metals Cr, Fe and Co too low in energy beside many of their compounds, so one that has been made can seem unstable, most of all where that element is among its competing phases."], "caution": "Some of these results are doubtful; see the notes after them.", "structure": {"cell": {"a": 3.804, "c": 4.613}, "sites": [["Co", "2d", "1/3", "2/3", 0.1572], ["Si", "1a", 0, 0, 0], ["Si", "2d", "1/3", "2/3", 0.6455]], "relaxed_in": "r²SCAN", "starting_structure": "a calculated one from the Open Quantum Materials Database"}, "values": {"sites": {"Co": {"Vzz_1e21_V_per_m2": 1.36, "asymmetry": 0.0, "Vzz_axis": "along c (towards a neighbouring Si)", "isotope": "59Co", "quadrupole_coupling_size_MHz": 13.8, "highest_NQR_line_MHz": 2.95}, "Si1": {"Vzz_1e21_V_per_m2": 5.29, "asymmetry": 0.0}, "Si2": {"Vzz_1e21_V_per_m2": -3.0, "asymmetry": 0.0}}}, "ground_state": {"method": "r²SCAN", "program": "dft", "energy_above_hull_meV_per_atom": 60, "magnetic_order": "none"}, "notes_on_the_results": {"notes": ["By Löwdin's projections, Co's d orbitals hold 8.14 electrons, and dxy + dx²−y² − (dxz + dyz)/2 − dz² is +0.03, with z along the axis of Vzz. These counts move charge from anions to cations, so they compare only between sites with like neighbours, and to about 0.03 electron. A positive imbalance makes Vzz more positive, but uneven p orbitals, which aren't counted, often outweigh it.", "At Si1 and Si2, a coarser mesh of k-points may change the gradient by up to a quarter, or by 0.04 × 10²¹ V/m² where it is small."]}, "run_times": {"this_property": ["r²SCAN single point with electric field gradients (5 atoms, 7,776 k-points): 10 s on 16 vCPUs (AMD EPYC).", "r²SCAN single point with electric field gradients (5 atoms, 3,888 k-points): 13 s on 4 vCPUs (AMD EPYC).", "r²SCAN single point (5 atoms, 1,859 k-points): 13 s on 4 vCPUs (AMD EPYC).", "Together these used 4.4 vCPU-minutes."]}}